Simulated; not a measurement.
{"formula": "Mn5Co6Al", "space_group": "Cmmm", "property": "magnetic ground state among collinear orders", "method": {"name": "r²SCAN", "program": "dft", "known_error": "On metals of V to Ni other than oxides and halides in our tests, it told rightly whether a magnet has a net moment or is an antiferromagnet in 82 of 96, made strong magnets' net moments 14% too large on average, and gave moments to 13 of 22 that have no magnetic order. Its competing phases and elements may have used any of our builds. Put on one zero, their energies agreed within 0.13 meV per atom in nine of ten, but about one magnetic run in fifty ended in another state."}, "notes": ["The moments are spins alone, and a site's is that within a sphere whose radius is about 0.4 of its atom's shortest bond.", "A label such as Mn1 counts that element's sites, in the structure's order.", "The polarisation is averaged over about 0.1 eV.", "Moments that are too large can reverse the polarisation's sign, as they do in iron.", "r²SCAN puts the magnetic metals Cr, Fe and Co too low in energy beside many of their compounds, so one that has been made can seem unstable, most of all where that element is among its competing phases.", "In our tests r²SCAN made most magnetic metals' net moments too large, a few by over half. A weak moment can be several times too large, and even a large one may not be real."], "caution": "Some of these results are doubtful; see the notes after them.", "values": {"magnetic_order": "ferromagnetic", "kind_of_order_is_decided_in_this_method": true, "net_moment_μB_per_formula_unit": 20.02, "magnetisation_T": 1.7, "site_moments_μB": {"Mn1": 2.97, "Mn2": 2.91, "Mn3": 2.97, "Co1": 0.9, "Co2": 1.14, "Al": -0.12}, "spin_polarisation_at_fermi_level_percent": 94, "list_of_orders": [{"order": "parallel spins", "energy_meV_per_magnetic_atom": 0}, {"order": "spins opposed in none of the Co1–Mn1 pairs at 2.44 Å, none of the Co1–Mn2 pairs at 2.44 Å and 1/3 of the Co2–Mn2 pairs at 2.45 Å (1.3 μB on Co)", "energy_meV_per_magnetic_atom": 48}, {"order": "spins opposed in all of the Co1–Mn1 pairs at 2.44 Å, none of the Co1–Mn2 pairs at 2.44 Å and none of the Co2–Mn2 pairs at 2.45 Å", "energy_meV_per_magnetic_atom": 64}]}, "structure": {"cell": {"a": 4.005, "b": 12.028, "c": 5.683}, "sites": [["Mn", "2a", 0, 0, 0], ["Mn", "4i", 0, 0.3335, 0], ["Mn", "4j", 0, 0.3354, 0.5], ["Co", "4l", 0, 0.5, 0.244], ["Co", "8n", 0, 0.1682, 0.2484], ["Al", "2d", 0, 0, 0.5]], "relaxed_in": "r²SCAN", "starting_structure": "a calculated one from the Alexandria database"}, "ground_state": {"method": "r²SCAN", "program": "dft", "energy_above_hull_meV_per_atom": 50}, "notes_on_the_results": {"notes": ["By their coarse meshes of k-points, the list's energies can be several meV off.", "This is the lowest state found from 36 collinear starts. The list's distances and energies, per Mn or Co atom, are from rougher runs with fewer k-points, on the structure relaxed from parallel spins. With the two compared states relaxed and with the full k-points, the best other state lies 34 meV per Mn or Co atom higher. The list leaves out further states, from +86 up.", "The best other state, which lay at +48 meV per Mn or Co atom in the rougher runs, has relaxed into a structure that differs from the ground state's by a strain of up to 3.1% and shifts of up to 0.04 Å. A start with parallel spins that is relaxed from there reaches no clearly lower form.", "The minority spin has a gap of 0.89 eV, with the Fermi level within 0.05 eV of its lower edge."]}}